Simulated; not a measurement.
{"formula": "LiSm2FeO6", "space_group": "R-3", "property": "magnetic ground state among collinear orders", "method": {"name": "r²SCAN+U (U = 2.5 eV on Fe)", "program": "our DFT code", "known_error": "On oxides and halides with a U in our tests, it told rightly whether a magnet has a net moment or is an antiferromagnet in 158 of 184, missed measured ordered moments by 0.3 μB on average, and gave an order to 10 of 11 that really have none. Its competing phases and elements may have used any of our builds. Put on one zero, their energies agreed within 0.13 meV per atom in nine of ten, but about one magnetic run in fifty ended in another state."}, "notes": ["The moments are spins alone, and a site's is that within a sphere whose radius is about 0.4 of its atom's shortest bond.", "Sm is calculated as trivalent, with its 4f electrons held in the core, so their moment and levels are left out. Its PAW file is pslibrary's, regenerated with an added f projector that was set by agreement with VASP.", "Sm's empty 4f level may really lie below the conduction band, and narrow the gap.", "In our tests on oxides, the gap in r²SCAN with a U missed measured ones by 0.5 eV on average, and was about as often too wide as too narrow."], "caution": "Some of these results are doubtful; see the notes after them.", "structure": {"cell": {"a": 5.408, "c": 12.647}, "sites": [["Li", "3a", 0, 0, 0], ["Sm", "6c", 0, 0, 0.2503], ["Fe", "3b", 0, 0, 0.5], ["O", "18f", 0.0192, 0.439, 0.2489]], "relaxed_in": "r²SCAN+U (U = 2.5 eV on Fe)", "starting_structure": "a guess, made by putting other elements into another crystal's structure, and relaxing or resizing it with learned potentials"}, "values": {"magnetic_order_without_4f_moments": "antiferromagnetic", "kind_of_order_is_decided_in_this_method": true, "net_moment_without_4f_moments_μB_per_formula_unit": 0.0, "site_moments_without_4f_moments_μB": {"Fe": [2.65, -2.65]}, "list_of_orders": [{"order": "the ground state's order (spins opposed in 2/3 of the Fe–Fe pairs at 5.25 Å)", "energy_meV_per_magnetic_atom": -8.1}, {"order": "spins opposed in all of the Fe–Fe pairs at 5.25 Å", "energy_meV_per_magnetic_atom": -7.9}, {"order": "spins opposed in 1/3 of the Fe–Fe pairs at 5.25 Å", "energy_meV_per_magnetic_atom": -5.4}, {"order": "parallel spins", "energy_meV_per_magnetic_atom": 0}]}, "ground_state": {"method": "r²SCAN+U", "program": "our DFT code", "energy_above_hull_meV_per_atom": 8}, "notes_on_the_results": {"notes": ["By their coarse meshes of k-points, the list's energies can be several meV off.", "Spins are opposed in 2/3 of the Fe–Fe pairs at 5.25 Å and in 2/3 at 5.41 Å. The spins form alternating (012) layers, 3.8 Å apart.", "This is the lowest state found from nine collinear starts. The list's distances and energies, per Fe, are from rougher runs with fewer k-points, on the structure relaxed from parallel spins. With the full k-points, and relaxed only where that promised a gain, this state lies 8.0 meV per Fe below parallel spins. Relaxing this order promised next to no gain, so its structure is the one to which the parallel start relaxed. The list leaves out the state without moments, which lies at +2773."]}}